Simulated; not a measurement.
{"formula": "BaPd", "space_group": "Cmcm", "property": "Bader charges", "method": {"name": "r²SCAN, with Bader's analysis of the density", "program": "our DFT code", "known_error": "In our tests on over 100 crystals, our DFT code's and VASP's mean charges of an element differed by 0.01 e in the median, and by about 0.3 e at most, in perchlorates, where our DFT code's match a calculation with all the electrons."}, "notes": ["A Bader charge is not an oxidation state: in a salt it's usually smaller, and in an alloy it also counts how the atoms share the space.", "Our own script averages the atoms' charges, and gives any maximum of the density on a bond between two like atoms of a non-metal or metalloid to those atoms.", "Electrons between the atoms, as in an electride, count as an atom's unless the density has a maximum there.", "The remaining notes are on the crystal's structure and ground state.", "A real form can lie above another if it is made at high pressure or temperature. DFT can also misrank two forms, as r²SCAN puts rutile above anatase, and hcp Co above bcc."], "caution": "The crystal's structure or ground state is in some doubt; see the notes after the results.", "values": {"mean_charges_e": {"Ba": 1.15, "Pd": -1.15}, "mean_basin_volumes_Å3": {"Ba": 29.4, "Pd": 31.9}}, "structure": {"cell": {"a": 4.426, "b": 11.828, "c": 4.68}, "sites": [["Ba", "4c", 0, 0.1376, 0.25], ["Pd", "4c", 0, 0.431, 0.25]], "relaxed_in": "r²SCAN", "starting_structure": "a calculated one from the Materials Project"}, "ground_state": {"method": "r²SCAN", "program": "our DFT code", "energy_above_hull_meV_per_atom": 9, "magnetic_order": "none"}, "notes_on_the_results": {"notes": ["The remaining notes are on the crystal's structure and ground state.", "The crystal lies 9 meV per atom above another structure of this formula, one from the Materials Project in space group P6_3/mmc."]}, "run_times": {"this_property": ["Our DFT code, r²SCAN single point with Bader charges (4 atoms, 1,728 k-points): 27 s on 4 vCPUs (AMD EPYC)."]}}